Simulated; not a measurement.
{"formula": "Mo4Ni2C", "space_group": "Fd-3m", "property": "plasma frequency and Fermi velocity", "method": {"name": "r²SCAN", "program": "The DFT code and BoltzTraP2 26.3.1", "known_error": "In our tests on 28 metals, its plasma frequencies missed the measured ones by 13% in the median and were mostly too high, most of all in the magnets Fe and FeSn, at 1.7 and 2.6 times the measured."}, "notes": ["BoltzTraP2 interpolated the bands from 72 irreducible k-points. The sums over the Fermi surface are at 300 K, without spin–orbit coupling. The plasma frequency is Drude's, unscreened. All electrons are taken to have one mean free path λ, which isn't calculated. Correlations that make electrons heavier are left out."], "structure": {"origin_choice": 2, "cell": {"a": 11.235}, "sites": [["Mo", "16c", 0, 0, 0], ["Mo", "48f", 0.4353, 0.125, 0.125], ["Ni", "32e", 0.2073, 0.2073, 0.2073], ["C", "16d", 0.5, 0.5, 0.5]], "relaxed_in": "r²SCAN", "starting_structure": "a calculated one from the Materials Project"}, "values": {"plasma_frequency_eV": 3.53, "rms_fermi_velocity_1e5_m_per_s": 3.01, "resistivity_times_mean_free_path_1e-16_ohm_m2": 12.9}, "ground_state": {"method": "r²SCAN", "program": "dft", "energy_above_hull_meV_per_atom": 0, "magnetic_order": "none"}, "notes_on_the_results": {"notes": ["On their own k-mesh, these sums have 0.67 states per eV and atom at the Fermi level."]}, "run_times": {"this_property": ["r²SCAN single point with band energies, 5 runs (28 atoms, 5×5×5 k-mesh): from 10 s (bands at 16 k-points) to 69 s (bands at 320 k-points) on 16 vCPUs (AMD EPYC), summing to 2.8 min.", "BoltzTraP2, band interpolation and Boltzmann transport, 3 runs (28 atoms, 14 bands): from 5 s (16 irreducible k-points) to 5 s (72 irreducible k-points) on 4 vCPUs (AMD EPYC), summing to 15 s.", "Together these used 46 vCPU-minutes."]}}